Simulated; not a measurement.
{"formula": "C9H13ClN2O6", "space_group": "P2_1", "property": "refractive index and optical absorption", "method": {"name": "r²SCAN+rVV10 by independent particles, moved to HSE06's gap, without excitons, local fields, phonons or spin–orbit coupling", "program": "dft", "known_error": "In our tests on three crystals of molecules or rare-gas atoms the refractive index was 6 to 9% too high, partly because their relaxed cells are denser than the measured ones."}, "notes": ["Local fields, which are strong in a molecule or a molecular ion, would lower the index most along its bonds, and can halve the birefringence, though they hardly changed a carbonate's.", "The onsets rest on HSE06's gap, which is too narrow in such crystals, and leave out excitons, which lower a real edge and so take back much of that error, or reverse it. In our two tests, that gap lay 0.3 and 0.4 eV above the measured edge of absorption.", "Coordinates of k are in the reciprocal axes of the conventional cell.", "The remaining notes are on the crystal's structure and ground state.", "In a crystal of molecules, the gap in r²SCAN+rVV10 was typically 35 to 45% narrower than by G₀W₀ in our tests."], "structure": {"cell": {"a": 7.897, "b": 4.912, "c": 15.701, "beta": 104.48}, "sites": [["C", "2a", 0.0114, 0, 0.1655], ["C", "2a", 0.0913, 0.2379, 0.8552], ["C", "2a", 0.1648, 0.1133, 0.6734], ["C", "2a", 0.1685, 0.1474, 0.5865], ["C", "2a", 0.266, 0.2803, 0.7387], ["C", "2a", 0.2706, 0.2343, 0.8342], ["C", "2a", 0.275, 0.3503, 0.5659], ["C", "2a", 0.373, 0.4795, 0.7162], ["C", "2a", 0.3785, 0.5168, 0.6295], ["H", "2a", 0.0022, 0.1601, 0.9655], ["H", "2a", 0.0123, 0.0707, 0.8209], ["H", "2a", 0.084, -0.0465, 0.6901], ["H", "2a", 0.0926, 0.0192, 0.5348], ["H", "2a", 0.1738, 0.188, 0.2576], ["H", "2a", 0.1851, 0.3456, 0.9882], ["H", "2a", 0.1932, 0.01, 0.9678], ["H", "2a", 0.3041, 0.5397, 0.2144], ["H", "2a", 0.3153, 0.55, 0.3164], ["H", "2a", 0.3529, 0.3917, 0.8738], ["H", "2a", 0.4525, 0.6081, 0.7667], ["H", "2a", 0.4649, -0.0056, 0.8834], ["H", "2a", 0.4608, 0.6714, 0.6116], ["O", "2a", 0.0123, 0.1697, 0.1091], ["O", "2a", 0.0973, 0.018, 0.2482], ["O", "2a", 0.1855, 0.236, 0.4193], ["O", "2a", 0.3064, 0.43, 0.2665], ["O", "2a", 0.338, 0.9712, 0.8616], ["O", "2a", 0.3674, 0.5711, 0.4552], ["N", "2a", 0.121, 0.1851, 0.9504], ["N", "2a", 0.2766, 0.3876, 0.4742], ["Cl", "2a", 0.2939, 0.6807, 0.0785]], "relaxed_in": "r²SCAN+rVV10", "starting_structure": "a measured one from the Crystallography Open Database"}, "values": {"refractive_index_at_long_wavelengths": 1.71, "electronic_permittivity": 2.93, "refractive_index_at_589_nm": 1.76, "refractive_index_at_589_nm_by_polarisation": {"nearly perpendicular to the bc plane": 1.65, "along b": 1.71, "at 6° from c": 1.92}, "birefringence_at_long_wavelengths": 0.211, "birefringence_at_589_nm": 0.266, "abbe_number": 18, "onset_of_direct_absorption_at_1_per_μm_eV": 3.7, "onset_above_band_gap_eV": 0.01, "onset_of_direct_absorption_at_10_per_μm_eV": 3.72, "direct_absorption_at_589_nm_per_μm": 0, "efficiency_of_an_ideal_solar_cell_0.5_μm_thick_by_direct_absorption_percent": 0.6}, "ground_state": {"method": "r²SCAN+rVV10", "program": "dft", "energy_above_hull_meV_per_atom": 270, "magnetic_order": "none"}, "notes_on_the_results": {"notes": ["Every transition is moved up by 0.81 eV, which makes the least direct gap 3.70 eV, as in HSE06. That is also its band gap, to within 0.02 eV.", "The transition across r²SCAN+rVV10's least direct gap, at a point near k = (0.04, 0.48, 0), is weak: its Kane energy 2|p|²/m is 0.27 eV, as a mean over polarisations. Several states lie at each end, and the Kane energy is summed over those at one end. The first transition at that point whose mean Kane energy is 1 eV or more lies 1.55 eV higher. But absorption is strong just above that gap, so the transition across the least direct gap doesn't describe the edge.", "The polarisations' onsets lie close together: their spread, from where one reaches 1 per μm to where all do, is 0.02 eV.", "Up to 11 eV, the mean ε₂, smoothed by 0.1 eV, has peaks of 2.1 at 4.0 eV, 1.4 at 5.4 eV, 2.8 at 6.2 eV and 1.5 at 7.9 eV.", "The remaining notes are on the crystal's structure and ground state.", "Its volume ends 6% smaller than in the measured structure from which it began. The calculation leaves out thermal and zero-point expansion."]}, "run_times": {"this_property": ["HSE06 single point with band energies (62 atoms, 18 k-points, bands at 10 k-points): 99 s on 32 vCPUs (Intel Xeon).", "r²SCAN+rVV10 single point with independent-particle optics (62 atoms, 36 k-points, 18-point k-mesh for the optics, 248 bands, k·p interpolation between the k-points): 60 s on 16 vCPUs (Intel Xeon).", "r²SCAN+rVV10 single point with independent-particle optics (62 atoms, 36 k-points, 1 k-point for the optics, 86 empty bands): 31 s on 16 vCPUs (AMD EPYC).", "Together these used 77 vCPU-minutes."]}}